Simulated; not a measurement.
{"formula": "C12H12CaN2O8", "space_group": "P2_1/c", "property": "point defect", "of": {"defect": "C vacancy", "site": ["C", "4e", 0.2775, 0.5825, 0.0618]}, "method": {"name": "r²SCAN+rVV10 supercell at one k-point, searched from several starting structures in PBEsol, corrected for its size, and set against HSE06's band edges", "program": "VASP 6.6.1, with our DFT code for the band edges and the permittivity, and pydefect 0.10.1 for the correction"}, "notes": ["The remaining notes are on the crystal's structure and ground state.", "The gap in r²SCAN+rVV10 is typically 20 to 30% too narrow, by our tests."], "caution": "Some of these results are doubtful; see the notes after them.", "values": {"host_band_gap_eV": 3.89, "stable_charges": [1, 0, -1], "transition_levels": [{"charges": "+1/0", "above_valence_band_eV": 0.4, "below_conduction_band_eV": 3.49}, {"charges": "0/-1", "above_valence_band_eV": 2.51, "below_conduction_band_eV": 1.38}], "formation_energy_with_fermi_level_at_valence_band_top_eV": {"+1": 1.83, "0": 2.23, "-1": 4.73, "-2": 9.34}, "formation_energy_with_fermi_level_in_mid_gap_eV": 2.23, "growth_for_these_energies": {"chemical_potentials_from_elements_at_0_K_eV": {"C": 0.0}, "in_equilibrium_with": ["the phases into which the crystal would decompose, in its place", "elemental C", "solid CaCO₃ from the Materials Project", "solid CaCO₃·6H₂O from the Materials Project", "solid (NH₄)₂CO₃·H₂O from OQMD"]}, "unpaired_electrons": {"+1": 1, "0": 0, "-1": 1}, "capture_of_a_carrier": {"charge_before": -1, "captures": "hole", "zero_phonon_line_eV": 2.51, "relaxation_energy_eV": 0.55, "mean_phonon_energy_meV": 152, "huang_rhys_factor": null, "classical_barrier_to_nonradiative_capture_eV": 1.74, "emission_peak_if_radiative_eV": 1.96, "emission_width_at_300_K_eV": 0.68}}, "structure": {"cell": {"a": 7.77, "b": 9.825, "c": 8.766, "beta": 94.91}, "sites": [["Ca", "2a", 0, 0, 0], ["C", "4e", 0.0897, 0.2065, 0.3138], ["C", "4e", 0.1868, 0.5147, 0.9429], ["C", "4e", 0.1997, 0.1265, 0.4317], ["C", "4e", 0.2775, 0.5825, 0.0618], ["C", "4e", 0.3117, 0.194, 0.5384], ["C", "4e", 0.4025, 0.1232, 0.6541], ["O", "4e", 0.018, 0.1435, 0.2015], ["O", "4e", 0.0753, 0.1681, 0.8372], ["O", "4e", 0.2962, 0.5661, 0.5414], ["O", "4e", 0.4643, 0.5794, 0.2809], ["N", "4e", 0.3818, 0.5131, 0.1665], ["H", "4e", 0.1031, 0.5725, 0.8611], ["H", "4e", 0.2718, 0.6913, 0.0805], ["H", "4e", 0.3266, 0.1968, 0.0331], ["H", "4e", 0.3515, 0.5767, 0.4452], ["H", "4e", 0.38, 0.5162, 0.6113], ["H", "4e", 0.4903, 0.1707, 0.7405]], "relaxed_in": "r²SCAN+rVV10", "starting_structure": "a measured one from the Crystallography Open Database"}, "ground_state": {"method": "r²SCAN+rVV10", "program": "our DFT code", "energy_above_hull_meV_per_atom": 266, "magnetic_order": "none"}, "notes_on_the_results": {"notes": ["Charges from +2 to −2 were calculated, in a supercell of 140 atoms whose images lie 11.2 Å apart. There, at one mean-value k-point, away from Γ, VASP relaxed eleven defect structures with PBEsol, and then, with r²SCAN+rVV10, the best at each charge that the defect held. A relaxation stops, often at its first step in the second functional, once it is predicted to gain under 4 meV more in the first or 8 meV in the second, and that gain is counted. One that runs out of steps may have up to 50 meV left. The size correction (after Kumagai and Oba) uses a static permittivity of 3.4 to 5.4 by axis. Of three sites it is on the one that is lowest at a charge of 0, by 0.02 and 1.29 eV in PBEsol. Its other charges were started only there, and on another site its levels may differ. Of the six sites that C has, only three were calculated.", "Aligned by the mean electrostatic potential, HSE06's valence-band top lies 0.49 eV below r²SCAN+rVV10's, and its conduction-band bottom 0.37 eV above r²SCAN+rVV10's, whose gap is 3.02 eV with the supercell's settings. Unless it is said below, a deep level stays put while those edges move, so its depth changes by that edge's shift.", "At a charge of 0, one H atom nearby moves 1.3 Å, into the empty site, and then has 1 C at 1.08 Å. At a charge of −1, with one unpaired electron and 92% of the atoms' spin on four C, one N and one O, one H atom nearby moves 1.2 Å, into the empty site, and then has 1 C at 1.08 Å. At a charge of +1, with one unpaired electron and 74% of the atoms' spin on one O and one N, one H atom nearby moves 1.6 Å, into the empty site, and then has 1 C at 1.09 Å.", "By these energies the crystal can't form from H₂, N₂ and O₂ at 1000 K and 1 bar (−0.71 eV for H, −1.03 eV for N and −1.10 eV for O), so, of the growths that its competing phases allow, the one that needs the least of those gases is taken, whether or not it is the best. These energies put the crystal 266 meV per atom above its competing phases of other formulas, so it is taken as level with them, which narrows the chemical potentials' range or fixes them.", "At a charge of −1 the defect can capture a hole from the valence-band top, which frees 2.51 eV. The atoms then move, by 3.3 amu^½ Å in mass-weighted distance, and give 0.55 eV to phonons, so the emission peaks at 1.96 eV. Of that relaxation, 0.23 eV is the correction for the cell's size, mostly for the ions' polarisation beyond it. The motion and its forces are only those within the cell. By the forces that set off that motion, the phonons' mean energy is 152 meV, and so the Huang–Rhys factor is 3.6. That makes the band 0.68 eV wide at half its height in the cold, and 0.68 eV at 300 K. The two states' parabolas cross 1.7 eV up, which is the classical barrier to capture without light. Any error in HSE06's gap passes into these energies. Stiff modes rule the phonons' mean energy, and far softer ones the atoms' motion, so that Huang–Rhys factor can't be trusted. The hole is taken from its band's edge, though by this method it first traps itself in this crystal, by 0.61 eV, which would lower the zero-phonon line by as much. In our tests in GaN, this method's emission peaks were 0.15 to 0.9 eV too low.", "With the Fermi level at the valence-band top, the formation energy is 3.22 eV at a charge of +2. By these runs that charge is never stable, and in a larger cell the defect may not keep it.", "No growth is in equilibrium with so unstable a crystal. Its own atoms' chemical potentials are on average 0.27 eV higher than those that are used, and one element's may be many times that, which would shift the formation energies, but not the levels.", "The size correction reaches 1.6 eV, so the energy at a charge of −2 is less sure. The level (+1/0) lies inside r²SCAN's own valence band, and would leave the gap if it moved with that edge to HSE06's. By this method, the last hole at a charge of +1 is bound hardly more deeply, if at all, than one that traps itself in the perfect crystal, which gains 0.61 eV with its self-interaction avoided. So it may belong or pass to the host, and that charge may not be stable. Only the nearest neighbours are listed, so longer bonds may be left out. HSE06 often makes so wide a gap too narrow, by a few tenths of an eV or, in the widest, by over 2 eV, so levels may lie further from one edge or both than is given, and one just inside the true gap may be missed. The edges' error also passes into the formation energies of charged states, and of those with a shallow or localised carrier."], "on_the_method": {"known_error": "This sort of defect wasn't checked systematically, but donors' levels deeper than 0.1 eV were 0.4 eV from measured ones on average, and anion vacancies' 0.6 eV; formation energies were 0.5 eV off for Schottky and Frenkel pairs, nearly all in halides, and a like calculation of neutral oxygen vacancies was 0.8 eV off."}}, "run_times": {"this_property": ["Our DFT code, r²SCAN single point, 2 runs (70 atoms): 8 s (16 k-points) and 21 s (60 k-points) on 16 vCPUs (AMD EPYC).", "Our DFT code, r²SCAN single point with band energies, 4 runs (70 atoms): from 15 s (16 k-points, bands at 26 k-points) to 30 s (16 k-points, bands at 69 k-points) on 16 vCPUs, summing to 82 s.", "Our DFT code, HSE06 single point with band energies (70 atoms, 8 k-points, bands at 3 k-points): 2.9 min on 32 vCPUs (Intel Xeon).", "Our DFT code, r²SCAN DFPT Γ-point phonons, permittivity and Born charges with their ground state (70 atoms, 16 k-points, further k-points of its own for the field's response): 5.0 min on 16 vCPUs (Intel Xeon).", "pydefect, finite-size charge corrections, 13 runs: 2 to 5 s each on 4 vCPUs, summing to 39 s.", "Its runs, timed or not, include those on the perfect crystal, and any on an element, but not those behind its hull of competing phases."]}}